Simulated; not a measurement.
{"reaction": "[Cu(HO₂)(H₂O₂)(O₂)(H₂O)] + H₂O + e⁻ ⇌ [Cu(HO₂)₃(H₂O)₂]⁻", "what": "Reduction of Cu(III) with 3 × peroxide, at a net charge of 0, to Cu(II), with no proton", "ligand": {"name": "peroxide", "as_a_neutral_molecule": "H₂O₂", "SMILES_without_its_movable_protons,_and_with_its_donors_numbered": "[O-:1][O-:2]"}, "about": "An equilibrium in water at 25 °C and infinite dilution, of the sort that decides what wet etches, cleans and polishes dissolve and keep in solution. A complex here has one central atom, and is given in its lowest form found, with whatever number of bound waters that has. Ions and ligands are crossed to fill series, so many of these species would really precipitate, polymerise or react further, or form too slowly to be seen, and none of that is considered.", "series": ["Reduction of M(III) with 3 × peroxide, at a net charge of 0, to M(II), with no proton", "Reduction of Cu(III) with 3 × L, at a net charge of 0, to Cu(II), with no proton", "Reduction of Cu(III) with n × peroxide, at a net charge of +3 − n, to Cu(II), with no proton", "Reduction of Cu(III) with 3 × peroxide, at a net charge of q, to Cu(II), with no proton"], "method": {"solvent": "There are two models of the water, both inside a continuum. The fuller one gives each solute 12 explicit outer waters, beyond any that are bound to its centre. The other has no outer waters. The continuum has no hydrogen bonds, and hydrates small or highly charged ions too weakly, so without outer waters a reaction that neutralises charge is often too favourable by many powers of ten.", "structures": "The learned potential OrbMol-v2, with a cheap continuum and corrections from DFT, searched the number of bound waters, the donors, the protons' places, the shape and the conformation. The lowest forms were then relaxed in B3LYP-D4 by PySCF, in C-PCM water with SMD's radii, with def2-SVP on H to F, def2-TZVP on heavier atoms (less the main groups' f functions), and diffuse functions on N, chalcogens and halogens. They were ranked by their free energy in ωB97M-V, the main method, less 8 kJ/mol for each bound water, which is our estimate of its gain from outer waters. The lowest was given outer waters, as were any close second and any likely form with one or two more bound waters, which may last only among outer ones. The lowest of those was then taken, by that method and the potential's vibrations, or by DFT's own where those were in doubt. It's used in every method. The model with no outer waters uses the form from which that cluster was begun, which needn't be its own lowest. Except under its clusters, a species is described below as it is with no outer waters.", "outer_waters": "The learned potential searched about 250 arrangements of the outer waters on that form, and B3LYP-D4 relaxed the whole of the likeliest cluster in which the solute keeps its protons and ligands. Its vibrations are from one-sided differences of DFT's forces, less the potential's estimate of their anharmonic error. A solute X has the chemical potential of X(H₂O)₁₂, less that of (H₂O)₁₂ at a twelfth of the liquid's concentration. One minimum so stands for the liquid's many arrangements. Bound waters may come off as it relaxes, which leaves more than 12 outer ones, and those further ones are subtracted at water's own chemical potential. The solute's conformation isn't searched again among the waters, so it may keep an inner hydrogen bond that they would really open. A free ligand, or an ion with only water's ligands, usually has the mean of two or three independent searches. Any CCSD(T) value with outer waters is ωB97M-V's, plus what CCSD(T) changes in the reaction without them, in which each proton is for this counted as H₃O⁺ less H₂O. There is none if a species has another form among the waters.", "free_energies": "All methods share the terms for nuclear motion: a rigid rotor with B3LYP-D4's unscaled harmonic vibrations, from differences of its forces, with Grimme's free-rotor entropy for modes under about 100 cm⁻¹. Small imaginary wavenumbers, which waters' nearly free turns often give, count as real. The terms include the spin's multiplicity and the symmetry number, which for a complex and its clusters is that of its donors on the nearest ideal polyhedron, halved if it's chiral and its ligand isn't. A linear complex has the whole molecule's, if that is larger. Other forms, conformers and orbital degeneracy aren't counted. Solutes are at 1 mol/L, and water is the pure liquid.", "stand_ins": "So it searched again, with a closed-shell element standing in for the centre, for the forms and outer waters of [Cu(HO₂)₃(H₂O)]⁻. DFT relaxed both results with the real element, and the second was taken if it was clearly lower or a new form.", "energies": "Final energies are single points by PySCF, in the def2-TZVPD basis with density fitting, in SMD's continuum of water at 25 °C, with SMD18's radii for Br and I and at least 2 Å for each metal. Elements past Kr have def2's scalar-relativistic core potentials, and there is no other relativity, no spin–orbit coupling and no counterpoise correction. The second continuum is C-PCM, with 1.2 times the van der Waals radii (1.32 Å for H, and at least 2.4 Å for metals) and no surface tensions. The values in a vacuum are on the same structures. There most ions with two or more negative charges don't bind their last electrons, which only the basis holds in. Open shells are unrestricted. Several fillings of the centre's open shell were tried where its levels lie close.", "water": "With outer waters, a water molecule's chemical potential is the step from (H₂O)₁₂ to (H₂O)₁₃, by the means of about 16 searches of each. Without them, it's that of one molecule in the continuum, at 55.34 mol/L.", "protons": "With outer waters, the proton's chemical potential is calculated, as the step from (H₂O)₁₂ to H⁺(H₂O)₁₂. Without them it isn't calculated: its hydration free energy is −1112.5 kJ/mol, which Tissandier and colleagues derived from measurements (as given by Kelly, Cramer and Truhlar, J. Phys. Chem. B 111, 408).", "electrons": "The electron is at the standard hydrogen electrode, with H₂ gas at 1 bar calculated in the same method.", "properties": "Charges, spins and Wiberg's bond orders are of ωB97M-V's orbitals in SMD, in intrinsic atomic orbitals that are built on the free atoms' Hartree–Fock orbitals. The frontier levels are that calculation's too, where the lowest empty one is often a diffuse state, and the dipole is about the centre of mass.", "tests": "Of 464 species that were searched again with twice the starts, 13 came out over 14 kJ/mol lower with outer waters, which is 2.5 powers of ten in a constant, and 13 as much higher. The largest fall was 25 kJ/mol. Of 925 searches of outer waters on ions that had several, 1 ended over 25 kJ/mol above their middle one, or the lower of two. Such a stray is left out, but wouldn't be noticed in a complex with a ligand, which nearly always has only one. In 189 reactions with no outer waters, ωB97M-V/def2-QZVPPD was 2.9 kJ/mol from the main method on average (4.2% of their free energies' mean size). In 189 reactions with no outer waters, ωB97M-V by Psi4 was 0.9 kJ/mol from the main method on average (1.3% of their free energies' mean size).", "runs": "The runs below include those on rival forms, whose warnings needn't apply to the forms that are used."}, "doubts": ["Some of these results are doubtful; see the notes after them."], "results": [{"model": "with 12 outer waters", "equation": "[Cu(HO₂)(H₂O₂)(O₂)(H₂O)] + H₂O + e⁻ ⇌ [Cu(HO₂)₃(H₂O)₂]⁻", "known_error": "Against 76 potentials that were measured, or follow from measured constants, ωB97M-V's values with 12 outer waters were 0.20 V off on average (34% of their mean size), with a mean error of +0.12. The other methods' average misses were: PBE0-D3(BJ) 0.19, r²SCAN-D4 0.31, CCSD(T) 0.08 (on 12). Between like-charged cases that differ only in the ion or the ligand, the 104 changes were off by 35% of their measured mean size, and 96% of the 83 of 0.2 V or more had the right sign. Within one oxidation state, the 46 changes were off by 14% of their measured mean size, and 100% of the 35 of 0.2 V or more had the right sign. The check of ωB97M-V, whose marks were 0.3 V, 50% and 85%, was passed. For the 5 with this case's charges, the mean error was +0.05, with a standard deviation of 0.33. Too few have this ion or this ligand to give an error for those.", "scatter": "Independent searches of one solute's outer waters scatter by about 6 kJ/mol, which here is a standard deviation of about 0.08 in the value.", "standard potential against the hydrogen electrode, in V": {"ωB97M-V": 1.01, "PBE0-D3(BJ)": 0.8, "r²SCAN-D4": 0.65}, "agreement": "The 3 methods agree in sign, and span 0.36, or 36% of ωB97M-V's value. They share the structures and the model of the water, whose errors aren't in that spread."}, {"model": "with no outer waters", "equation": "[Cu(HO₂)(H₂O₂)(O₂)(H₂O)] + e⁻ ⇌ [Cu(HO₂)₃(H₂O)]⁻", "known_error": "Against 76 potentials that were measured, or follow from measured constants, ωB97M-V's values with no outer waters were 0.47 V off on average (83% of their mean size), with a mean error of +0.43. The other methods' average misses were: PBE0-D3(BJ) 0.36, r²SCAN-D4 0.27, LC-ωPBE-D3(BJ) 0.44, CCSD(T) 0.29 (on 12). Between like-charged cases that differ only in the ion or the ligand, the 104 changes were off by 29% of their measured mean size, and 99% of the 83 of 0.2 V or more had the right sign. Within one oxidation state, the 46 changes were off by 18% of their measured mean size, and 100% of the 35 of 0.2 V or more had the right sign. The check of ωB97M-V, whose marks were 0.3 V, 50% and 85%, was missed. For the 5 with this case's charges, the mean error was +0.32, with a standard deviation of 0.23. Too few have this ion or this ligand to give an error for those.", "standard potential against the hydrogen electrode, in V": {"ωB97M-V": 0.64, "PBE0-D3(BJ)": 0.33, "r²SCAN-D4": 0.27, "LC-ωPBE-D3(BJ)": 0.37}, "agreement": "The 4 methods agree in sign, and span 0.37, or 58% of ωB97M-V's value. They share the structures and the model of the water, whose errors aren't in that spread.", "in_another_continuum": {"ωB97M-V in C-PCM": 0.52}}], "free_energy's_parts_kJ_per_mol, with H₂ as the reductant": {"ωB97M-V energy in a vacuum": 1287.5, "ωB97M-V SMD solvation": -221.3, "the protons' cited hydration": -1112.5, "B3LYP-D4 nuclear motion, with spin and symmetry": -15.4, "total with no outer waters": -61.8, "ωB97M-V change to the model with outer waters": -35.4, "total with 12 outer waters": -97.2}, "species": [{"species": "[Cu(HO₂)(H₂O₂)(O₂)(H₂O)]", "spin": "triplet", "spins_tried": ["singlet", "triplet"], "ωB97M-V_⟨S²⟩": 2.011, "coordination_number": 4, "shape": "square planar", "opposite_each_other": ["H₂O and O of HO₂", "O of O₂ and OH of H₂O₂"], "bonds_to_the_centre": [{"donor": "O of HO₂", "B3LYP-D4_lengths_Å": [1.91], "ωB97M-V_bond_orders": [0.31]}, {"donor": "O of O₂", "B3LYP-D4_lengths_Å": [2.004], "ωB97M-V_bond_orders": [0.31]}, {"donor": "OH of H₂O₂", "B3LYP-D4_lengths_Å": [2.094], "ωB97M-V_bond_orders": [0.13]}, {"donor": "H₂O", "B3LYP-D4_lengths_Å": [1.995], "ωB97M-V_bond_orders": [0.16]}], "ωB97M-V_charges_e": {"Cu": 1.29, "H₂O₂": 0.01, "O₂": -0.67, "HO₂": -0.69, "H₂O": 0.06}, "ωB97M-V_spin_on_the_centre": 0.59, "the_ligands'_movable_protons_are_on": {"O": 2, "O, bound to the centre": 1}, "most_positive_proton": {"on": "O", "ωB97M-V_charge_e": 0.441, "B3LYP-D4_bond_length_Å": 0.972}, "ωB97M-V_levels_eV": {"highest filled": -8.7, "lowest empty": -0.696}, "ωB97M-V_dipole_D": 10.75, "ωB97M-V_SMD_solvation_energy_kJ_per_mol": -116.5, "B3LYP-D4_zero_point_energy_kJ_per_mol": 198.0, "symmetry_number": 1, "searched": {"relaxations by the learned potential": 440, "constitutions ranked by DFT": 46, "forms that DFT began to relax": 18}, "other_forms": [{"form": "[Cu(HO₂)(H₂O₂)(O₂)(H₂O)]", "spin": "triplet", "shape": "square pyramidal", "donors": {"O of HO₂": 1, "O of O₂": 2, "OH of H₂O₂": 1, "H₂O": 1}, "the_ligands'_movable_protons_are_on": {"O": 2, "O, bound to the centre": 1}, "free_energy_above_it_with_no_outer_waters_kJ_per_mol": {"ωB97M-V": -11.6, "PBE0-D3(BJ)": -7.4, "r²SCAN-D4": -3.7, "LC-ωPBE-D3(BJ)": -13.1}}, {"form": "[Cu(HO₂)(H₂O₂)(O₂)(H₂O)]", "spin": "singlet", "shape": "square pyramidal", "donors": {"O of HO₂": 1, "OH of H₂O₂": 1, "O of O₂": 2, "H₂O": 1}, "the_ligands'_movable_protons_are_on": {"O": 2, "O, bound to the centre": 1}, "free_energy_above_it_with_no_outer_waters_kJ_per_mol": {"ωB97M-V": 41.2, "PBE0-D3(BJ)": 44.6, "r²SCAN-D4": 13.4, "LC-ωPBE-D3(BJ)": 39.1}}], "B3LYP-D4_harmonic_wavenumbers_cm⁻¹": "42 63 89 106 116 143 154 170 203 211 247 297 310 328 368 420 421 495 570 755 855 902 971 1203 1304 1382 1440 1550 3243 3539 3712 3715 3784", "B3LYP-D4_atoms_Å": "Cu 0.000 0.000 0.000; O -2.169 -1.514 1.330; O -1.906 -0.863 0.078; O 2.813 0.121 0.044; O 1.790 0.896 -0.090; O -0.767 1.746 -0.108; O -2.218 1.696 -0.096; O 0.908 -1.774 0.101; H -2.726 -2.265 1.050; H -2.416 -0.004 0.119; H 1.858 -1.555 0.220; H -2.456 1.905 -1.017; H 0.650 -2.349 0.841", "its_clusters_with_outer_waters": [{"hydrogen_bonds_given_to_the_outer_waters": 4, "hydrogen_bonds_taken_from_them": 5, "ωB97M-V_charge_on_them_e": 0.08, "B3LYP-D4_bonds_to_the_centre_Å": {"O of HO₂": [1.939], "O of O₂": [2.016], "OH of H₂O₂": [2.177], "H₂O": [1.984]}, "ωB97M-V_chemical_potential_less_that_with_no_outer_waters_kJ_per_mol": 7.1}], "the_first_cluster's_B3LYP-D4_atoms_Å": "Cu 0.000 0.000 0.000; O -2.658 -0.522 1.618; O -2.147 -0.112 0.340; O 2.330 1.163 -1.168; O 1.930 0.117 -0.571; O -0.368 1.798 -0.625; O -1.639 2.306 -0.129; O 0.425 -1.801 0.714; H -3.660 -0.496 1.464; H -2.227 0.900 0.311; H 0.765 -1.667 1.645; H -2.141 2.576 -0.953; H -0.380 -2.370 0.807; O 0.796 4.107 -1.455; H 0.510 4.791 -0.831; H 0.448 3.257 -1.082; O -3.294 0.687 -3.570; H -3.566 -0.002 -2.921; H -2.309 0.704 -3.531; O -0.835 3.965 -3.725; H -1.699 3.798 -3.292; H -0.226 4.120 -2.966; O -0.775 0.771 3.269; H -0.524 1.558 2.760; H -1.521 0.378 2.769; O 1.216 -1.113 3.164; H 0.516 -0.422 3.283; H 1.071 -1.752 3.878; O -0.571 1.169 -3.293; H -0.525 1.354 -2.321; H -0.554 2.071 -3.681; O 1.347 -0.716 -3.874; H 1.075 -1.124 -4.709; H 0.670 -0.017 -3.706; O -4.001 -1.069 -1.520; H -3.837 -2.042 -1.569; H -3.259 -0.744 -0.967; O -3.286 -3.729 -1.342; H -4.009 -4.344 -1.150; H -2.819 -3.607 -0.482; O -3.085 3.053 -2.269; H -3.921 3.494 -2.054; H -3.323 2.214 -2.748; O -5.194 -0.579 0.952; H -5.648 0.278 0.975; H -5.011 -0.752 -0.001; O -1.923 -3.147 1.014; H -2.330 -2.338 1.396; H -1.941 -3.810 1.722"}, {"species": "[Cu(HO₂)₃(H₂O)]⁻", "spin": "doublet", "spins_tried": ["doublet"], "ωB97M-V_⟨S²⟩": 0.754, "coordination_number": 4, "shape": "square planar", "opposite_each_other": ["H₂O and O of HO₂", "O of HO₂ and O of HO₂"], "bonds_to_the_centre": [{"donor": "O of HO₂", "B3LYP-D4_lengths_Å": [1.945, 1.95, 1.952], "ωB97M-V_bond_orders": [0.3, 0.27, 0.26]}, {"donor": "H₂O", "B3LYP-D4_lengths_Å": [2.055], "ωB97M-V_bond_orders": [0.15]}], "ωB97M-V_charges_e": {"Cu": 1.33, "HO₂, on average": -0.78, "H₂O": 0.03}, "ωB97M-V_spin_on_the_centre": 0.65, "the_ligands'_movable_protons_are_on": {"O": 3}, "most_positive_proton": {"on": "O", "ωB97M-V_charge_e": 0.429, "B3LYP-D4_bond_length_Å": 0.971}, "ωB97M-V_levels_eV": {"highest filled": -8.631, "lowest empty": 0.26}, "ωB97M-V_dipole_D": 11.19, "ωB97M-V_SMD_solvation_energy_kJ_per_mol": -337.9, "B3LYP-D4_zero_point_energy_kJ_per_mol": 195.4, "symmetry_number": 2, "searched": {"relaxations by the learned potential": 1320, "constitutions ranked by DFT": 135, "forms that DFT began to relax": 34}, "other_forms": [{"form": "[Cu(HO₂)₂(H₂O₂)(OH)(H₂O)]⁻", "spin": "doublet", "shape": "square pyramidal", "donors": {"OH of H₂O₂": 1, "O of HO₂": 2, "H₂O": 1, "OH": 1}, "the_ligands'_movable_protons_are_on": {"O, bound to the centre": 1, "O": 3}, "free_energy_above_it_with_no_outer_waters_kJ_per_mol": {"ωB97M-V": 23.4, "PBE0-D3(BJ)": 24.8, "r²SCAN-D4": 22.4, "LC-ωPBE-D3(BJ)": 29.2}}, {"form": "[Cu(HO₂)₃]⁻", "spin": "doublet", "shape": "T-shaped", "donors": {"O of HO₂": 3}, "the_ligands'_movable_protons_are_on": {"O": 3}, "free_energy_above_it_with_no_outer_waters_kJ_per_mol": {"ωB97M-V": 15.8, "PBE0-D3(BJ)": 11.9, "r²SCAN-D4": 11.6, "LC-ωPBE-D3(BJ)": 11.7}}], "B3LYP-D4_harmonic_wavenumbers_cm⁻¹": "35 56 65 76 116 143 183 214 224 247 272 301 311 342 404 432 454 479 570 682 825 895 906 916 1289 1318 1442 1555 3249 3417 3723 3729 3792", "B3LYP-D4_atoms_Å": "Cu 0.000 0.000 0.000; O -0.499 -1.318 -1.351; O -0.630 -2.615 -0.711; O 0.472 1.382 1.291; O 1.636 1.038 2.100; O -1.620 1.022 -0.337; O -2.462 0.394 -1.359; O 1.760 -0.972 0.425; H 2.031 -0.455 1.223; H -1.556 -2.621 -0.409; H 1.243 0.790 2.955; H -1.936 -0.430 -1.544; H 1.635 -1.892 0.708", "its_clusters_with_outer_waters": [{"its_form_in_this_cluster": {"form": "[Cu(HO₂)₃(H₂O)₂]⁻", "spin": "doublet", "shape": "square pyramidal", "donors": {"O of HO₂": 3, "H₂O": 2}, "the_ligands'_movable_protons_are_on": {"O": 3}}, "hydrogen_bonds_given_to_the_outer_waters": 3, "hydrogen_bonds_taken_from_them": 9, "ωB97M-V_charge_on_them_e": -0.39, "B3LYP-D4_bonds_to_the_centre_Å": {"O of HO₂": [1.963, 1.973, 1.982], "H₂O": [2.022, 2.515]}, "ωB97M-V_chemical_potential_less_that_with_no_outer_waters_kJ_per_mol": -35.4}], "the_first_cluster's_B3LYP-D4_atoms_Å": "Cu 0.000 0.000 0.000; O -1.021 -1.609 -0.546; O -0.569 -2.872 0.009; O 1.110 1.596 -0.272; O 2.115 1.727 0.763; O -1.612 1.008 -0.525; O -2.785 0.298 -0.031; O 1.606 -0.944 0.786; H 2.258 -0.221 0.873; H -1.247 -3.495 -0.308; H 1.574 2.124 1.503; H -2.511 -0.640 -0.177; H 1.967 -1.630 0.157; O -0.992 0.137 2.307; H -0.928 -0.814 2.568; H -1.871 0.238 1.901; O 0.281 2.590 2.534; H -0.108 1.693 2.635; H -0.370 3.028 1.938; O 4.345 2.268 -0.898; H 3.872 1.879 -1.661; H 3.677 2.199 -0.186; O -0.760 -1.470 -3.224; H -0.858 -1.611 -2.244; H -1.083 -0.543 -3.347; O -1.702 1.132 -3.216; H -0.979 1.763 -3.435; H -1.712 1.111 -2.221; O 0.433 2.902 -3.648; H 1.158 2.267 -3.426; H 0.334 3.424 -2.814; O 1.906 -1.471 -3.282; H 2.243 -1.830 -4.116; H 0.907 -1.476 -3.361; O -0.785 -2.555 2.748; H 0.065 -2.791 3.149; H -0.676 -2.751 1.788; O -1.668 3.387 0.676; H -1.706 2.487 0.239; H -2.573 3.587 0.956; O 2.348 1.197 -2.639; H 2.253 0.252 -2.898; H 1.905 1.270 -1.752; O 2.088 -2.912 -0.935; H 2.079 -2.463 -1.815; H 1.148 -3.122 -0.754; O 0.404 4.031 -1.126; H -0.439 4.137 -0.644; H 0.719 3.148 -0.787; O 1.019 4.455 -5.836; H 0.235 4.399 -6.402; H 0.799 3.897 -5.049"}], "notes_on_the_results": {"doubts": ["[Cu(HO₂)(H₂O₂)(O₂)(H₂O)]: Its O₂ has a spin population of 1.2 in ωB97M-V, and so is largely a radical. The centre's oxidation state is only formal.", "[Cu(HO₂)(H₂O₂)(O₂)(H₂O)]: In a cluster with outer waters: Its O₂ has a spin population of 1.4 in ωB97M-V, and so is largely a radical. The centre's oxidation state is only formal.", "[Cu(HO₂)(H₂O₂)(O₂)(H₂O)]: Other clusters with outer waters were dropped as DFT relaxed them (in 1 attempt, a ligand came off the centre), so any that lasted may be untypical."]}, "run_times": ["a search by a learned potential (OrbMol-v2, with a cheap continuum), with single points and forces by B3LYP-D4 in C-PCM water in PySCF, 4 runs (16 to 19 atoms): 237 to 722 s each on 16 vCPUs (AMD EPYC, Intel Xeon).", "relaxation of the likeliest forms by B3LYP-D4 in C-PCM water, in PySCF, 7 runs (16 to 19 atoms): 510 to 1,180 s each on 8 vCPUs (AMD EPYC, Intel Xeon).", "a search by a learned potential (OrbMol-v2, with a cheap continuum), with single points by B3LYP-D4 in C-PCM water in PySCF (3 atoms): 18 s on 8 vCPUs (AMD EPYC).", "relaxation of the likeliest forms by B3LYP-D4 in C-PCM water, in PySCF (3 atoms): 17 s on 4 vCPUs (AMD EPYC).", "vibrations by B3LYP-D4 in C-PCM water, in PySCF, 2 runs (2 to 3 atoms): 5 to 7 s each on 4 vCPUs (AMD EPYC).", "def2-TZVPD single points in PySCF, in four functionals in SMD water, and in ωB97M-V also in C-PCM and a vacuum, 14 runs (2 to 16 atoms): 5 to 973 s each on 4 vCPUs (AMD EPYC).", "vibrations by B3LYP-D4 in C-PCM water, in PySCF, 6 runs (10 to 16 atoms): 89 to 380 s each on 16 vCPUs (AMD EPYC, Intel Xeon).", "a search of outer waters by a learned potential (OrbMol-v2, with a cheap continuum), 4 runs (49 to 52 atoms): 717 to 919 s each on 32 vCPUs (AMD EPYC).", "relaxation with outer waters by B3LYP-D4 in C-PCM water, in PySCF, 6 runs (49 to 52 atoms): 891 to 1,871 s each on 16 vCPUs (AMD EPYC, Intel Xeon).", "def2-TZVPD single points in PySCF, in three functionals in SMD water, 3 runs (49 to 52 atoms): 1,249 to 1,775 s each on 16 vCPUs (AMD EPYC, Intel Xeon).", "vibrations with outer waters by B3LYP-D4 in C-PCM water, in PySCF, 6 runs (49 to 52 atoms): 1,376 to 2,909 s each on 32 vCPUs (AMD EPYC).", "a search by a learned potential (OrbMol-v2, with a cheap continuum), with single points by B3LYP-D4 in C-PCM water in PySCF (16 atoms): 240 s on 16 vCPUs (Intel Xeon).", "a search by a learned potential (OrbMol-v2, with a cheap continuum and a closed-shell stand-in for the centre), with single points by B3LYP-D4 in C-PCM water in PySCF (19 atoms): 338 s on 16 vCPUs (AMD EPYC).", "a search by a learned potential (OrbMol-v2, with a cheap continuum and a closed-shell stand-in for the centre), with single points and forces by B3LYP-D4 in C-PCM water in PySCF, 2 runs (19 atoms): 286 to 427 s each on 16 vCPUs (AMD EPYC, Intel Xeon).", "a search for forms with more bound waters by a learned potential (OrbMol-v2, with a cheap continuum), with single points by B3LYP-D4 in C-PCM water in PySCF (19 atoms): 98 s on 8 vCPUs (AMD EPYC).", "a search of outer waters by a learned potential (OrbMol-v2, with a cheap continuum), with a closed-shell stand-in for the centre, 2 runs (49 to 52 atoms): 1,385 to 1,421 s each on 32 vCPUs (AMD EPYC).", "relaxation by B3LYP-D4 in C-PCM water, in PySCF (2 atoms): 17 s on 4 vCPUs (AMD EPYC)."]}